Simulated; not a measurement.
{"series": "Ions by the loss of O from WO2X2, in the gas", "what_changes": "the ligand X", "about": "These values are gathered from the members' own records, and the series may have further members that aren't given here. A pair of members is compared in the methods that have both. The methods disagree on it if two put it in opposite orders, each by more than any stated margin, and it's otherwise too close to tell if one is within that margin. Signs are counted likewise. A percentage is null where the mean size is within the margin. Agreement between methods doesn't show that they're right.", "quantities": [{"quantity": "the threshold at 0 K of dissociative attachment, with the electron on what is lost, in eV", "methods_and_checks": ["A threshold is the least energy that an electron has to bring for the parts at rest, with no barrier or resonance calculated, and a negative one means that the step gives out energy. Single points in PySCF, in a triple-zeta basis with diffuse functions (quadruple zeta for CCSD(T)), on ωB97X-D3(BJ) structures, with a shared spin–orbit shift and, unless the value is vertical, zero-point energy. A member may never have been made. Each ion has the lowest form that any start reached. Other isomers weren't searched for, and may lie lower. Thresholds of attachment aren't checked against measurements."], "members": [{"member": "e⁻ + WO2H2 → W(O)H2 + O⁻ (X = H)", "ωB97M-V": 5.84, "PBE0-D3(BJ)": 5.93, "r²SCAN-D4": 6.2, "B2GP-PLYP-D3(BJ)": 6.33, "CCSD(T)": 6.13}, {"member": "e⁻ + WO2Me2 → W(O)Me2 + O⁻ (X = Me)", "note": "The singlet of W(O)Me2 lies too close to its triplet to be sure of its spin.", "ωB97M-V": 6.08, "PBE0-D3(BJ)": 6.17, "r²SCAN-D4": 6.44, "B2GP-PLYP-D3(BJ)": 6.56, "CCSD(T)": 6.36}, {"member": "e⁻ + WO2Et2 → W(O)Et2 + O⁻ (X = Et)", "note": "W(O)Et2 has 1 further W–C contact at a bonding distance (2.36 Å) and 1 further W–H contact at a bonding distance (1.86 Å). The triplet of W(O)Et2 lies too close to its singlet to be sure of its spin.", "ωB97M-V": 6.07, "PBE0-D3(BJ)": 6.19, "r²SCAN-D4": 6.42, "B2GP-PLYP-D3(BJ)": 6.45, "CCSD(T)": 6.26}, {"member": "e⁻ + WO2F2 → WOF2 + O⁻ (X = F)", "ωB97M-V": 5.38, "PBE0-D3(BJ)": 5.68, "r²SCAN-D4": 5.95, "B2GP-PLYP-D3(BJ)": 5.85, "CCSD(T)": 5.64}, {"member": "e⁻ + WO2Cl2 → WOCl2 + O⁻ (X = Cl)", "note": "The singlet of WOCl2 lies too close to its triplet to be sure of its spin.", "ωB97M-V": 5.38, "PBE0-D3(BJ)": 5.53, "r²SCAN-D4": 5.84, "B2GP-PLYP-D3(BJ)": 5.95, "CCSD(T)": 5.71}, {"member": "e⁻ + WO2Br2 → WOBr2 + O⁻ (X = Br)", "note": "The singlet of WOBr2 lies too close to its triplet to be sure of its spin.", "ωB97M-V": 5.34, "PBE0-D3(BJ)": 5.5, "r²SCAN-D4": 5.81, "B2GP-PLYP-D3(BJ)": 5.94, "CCSD(T)": 5.67}, {"member": "e⁻ + WO2I2 → WOI2 + O⁻ (X = I)", "note": "ωB97M-V is 0.35 eV from CCSD(T) for this value, so the main value is unsure.", "ωB97M-V": 5.28, "PBE0-D3(BJ)": 5.46, "r²SCAN-D4": 5.76, "B2GP-PLYP-D3(BJ)": 5.92, "CCSD(T)": 5.63}, {"member": "e⁻ + WO2(NH2)2 → WO(NH2)2 + O⁻ (X = NH2, amido)", "ωB97M-V": 5.56, "PBE0-D3(BJ)": 5.8, "r²SCAN-D4": 6.02, "B2GP-PLYP-D3(BJ)": 5.95, "CCSD(T)": 5.76}, {"member": "e⁻ + WO2(NMe2)2 → WO(NMe2)2 + O⁻ (X = NMe2, dimethylamido)", "ωB97M-V": 5.56, "PBE0-D3(BJ)": 5.76, "r²SCAN-D4": 5.95, "B2GP-PLYP-D3(BJ)": 5.91}, {"member": "e⁻ + WO2(NEtMe)2 → WO(NEtMe)2 + O⁻ (X = NEtMe, ethylmethylamido)", "ωB97M-V": 5.57, "PBE0-D3(BJ)": 5.78, "r²SCAN-D4": 5.96, "B2GP-PLYP-D3(BJ)": 5.92}, {"member": "e⁻ + WO2(NEt2)2 → WO(NEt2)2 + O⁻ (X = NEt2, diethylamido)", "ωB97M-V": 5.6, "PBE0-D3(BJ)": 5.81, "r²SCAN-D4": 5.98, "B2GP-PLYP-D3(BJ)": 5.96}, {"member": "e⁻ + WO2(OH)2 → WO(OH)2 + O⁻ (X = OH, hydroxo)", "ωB97M-V": 5.36, "PBE0-D3(BJ)": 5.64, "r²SCAN-D4": 5.89, "B2GP-PLYP-D3(BJ)": 5.79, "CCSD(T)": 5.59}, {"member": "e⁻ + WO2(OMe)2 → WO(OMe)2 + O⁻ (X = OMe, methoxo)", "ωB97M-V": 5.29, "PBE0-D3(BJ)": 5.56, "r²SCAN-D4": 5.81, "B2GP-PLYP-D3(BJ)": 5.69, "CCSD(T)": 5.5}, {"member": "e⁻ + WO2(OEt)2 → WO(OEt)2 + O⁻ (X = OEt, ethoxo)", "ωB97M-V": 5.28, "PBE0-D3(BJ)": 5.55, "r²SCAN-D4": 5.79, "B2GP-PLYP-D3(BJ)": 5.7}, {"member": "e⁻ + WO2(OiPr)2 → WO(OiPr)2 + O⁻ (X = OiPr, isopropoxo)", "ωB97M-V": 5.32, "PBE0-D3(BJ)": 5.59, "r²SCAN-D4": 5.83, "B2GP-PLYP-D3(BJ)": 5.74}, {"member": "e⁻ + WO2(OtBu)2 → WO(OtBu)2 + O⁻ (X = OtBu, tert-butoxo)", "ωB97M-V": 5.33, "PBE0-D3(BJ)": 5.58, "r²SCAN-D4": 5.83, "B2GP-PLYP-D3(BJ)": 5.74}], "agreement": {"margin": 0.05, "all methods": {"on_each_member's_sign": {"agree": 16, "disagree": 0}, "on_each_pair's_order": {"agree": 67, "disagree": 14, "too_close_to_tell": 39}}, "PBE0-D3(BJ) against ωB97M-V": {"on_each_member's_sign": {"agree": 16, "disagree": 0}, "on_each_pair's_order": {"agree": 85, "disagree": 1, "too_close_to_tell": 34}, "mean_difference": 0.206, "mean_absolute_difference_as_percent_of_the_mean_size": 3.7, "mean_absolute_difference_in_changes_between_members_as_percent_of_their_mean_size": 28.0}, "r²SCAN-D4 against ωB97M-V": {"on_each_member's_sign": {"agree": 16, "disagree": 0}, "on_each_pair's_order": {"agree": 82, "disagree": 0, "too_close_to_tell": 38}, "mean_difference": 0.452, "mean_absolute_difference_as_percent_of_the_mean_size": 8.2, "mean_absolute_difference_in_changes_between_members_as_percent_of_their_mean_size": 28.9}, "B2GP-PLYP-D3(BJ) against ωB97M-V": {"on_each_member's_sign": {"agree": 16, "disagree": 0}, "on_each_pair's_order": {"agree": 74, "disagree": 2, "too_close_to_tell": 44}, "mean_difference": 0.448, "mean_absolute_difference_as_percent_of_the_mean_size": 8.1, "mean_absolute_difference_in_changes_between_members_as_percent_of_their_mean_size": 34.9}, "CCSD(T) against ωB97M-V": {"on_each_member's_sign": {"agree": 10, "disagree": 0}, "on_each_pair's_order": {"agree": 32, "disagree": 0, "too_close_to_tell": 13}, "mean_difference": 0.267, "mean_absolute_difference_as_percent_of_the_mean_size": 4.8, "mean_absolute_difference_in_changes_between_members_as_percent_of_their_mean_size": 20.0}}}, {"quantity": "the threshold at 0 K of dissociative ionisation, in eV", "methods_and_checks": ["A threshold is the least energy that an electron has to bring for the parts at rest, with no barrier or resonance calculated, and a negative one means that the step gives out energy. Single points in PySCF, in a triple-zeta basis with diffuse functions (quadruple zeta for CCSD(T)), on ωB97X-D3(BJ) structures, with a shared spin–orbit shift and, unless the value is vertical, zero-point energy. A member may never have been made. Each ion has the lowest form that any start reached. Other isomers weren't searched for, and may lie lower. The check that follows covers only the members that are marked as within it. On 16 measured thresholds of dissociative ionisation (of halomethanes, three hydrides and three carbonyls), ωB97M-V is off by a mean of 0.25 eV (2.1%), which passes the limit of 3% that was set beforehand, as do its trends."], "members": [{"member": "e⁻ + WO2H2 → W(O)H2⁺ + O + 2 e⁻ (X = H)", "ωB97M-V": 15.74, "PBE0-D3(BJ)": 15.7, "r²SCAN-D4": 16.03, "B2GP-PLYP-D3(BJ)": 15.93, "CCSD(T)": 15.83}, {"member": "e⁻ + WO2Me2 → W(O)Me2⁺ + O + 2 e⁻ (X = Me)", "ωB97M-V": 14.95, "PBE0-D3(BJ)": 14.84, "r²SCAN-D4": 15.09, "B2GP-PLYP-D3(BJ)": 15.12, "CCSD(T)": 15.1}, {"member": "e⁻ + WO2Et2 → W(O)Et2⁺ (rearranged) + O + 2 e⁻ (X = Et)", "note": "W(O)Et2⁺ has 1 new W–C contact at a bonding distance (2.45 Å) and 1 new W–H contact at a bonding distance (2.05 Å). So this value isn't comparable with an intact ion's.", "ωB97M-V": 14.0, "PBE0-D3(BJ)": 13.88, "r²SCAN-D4": 14.16, "B2GP-PLYP-D3(BJ)": 14.22, "CCSD(T)": 14.18}, {"member": "e⁻ + WO2F2 → WOF2⁺ + O + 2 e⁻ (X = F)", "ωB97M-V": 16.17, "PBE0-D3(BJ)": 16.17, "r²SCAN-D4": 16.42, "B2GP-PLYP-D3(BJ)": 16.4, "CCSD(T)": 16.3}, {"member": "e⁻ + WO2Cl2 → WOCl2⁺ + O + 2 e⁻ (X = Cl)", "ωB97M-V": 15.64, "PBE0-D3(BJ)": 15.61, "r²SCAN-D4": 15.87, "B2GP-PLYP-D3(BJ)": 15.88, "CCSD(T)": 15.79}, {"member": "e⁻ + WO2Br2 → WOBr2⁺ + O + 2 e⁻ (X = Br)", "ωB97M-V": 15.43, "PBE0-D3(BJ)": 15.36, "r²SCAN-D4": 15.62, "B2GP-PLYP-D3(BJ)": 15.63, "CCSD(T)": 15.54}, {"member": "e⁻ + WO2I2 → WOI2⁺ + O + 2 e⁻ (X = I)", "ωB97M-V": 15.15, "PBE0-D3(BJ)": 15.03, "r²SCAN-D4": 15.29, "B2GP-PLYP-D3(BJ)": 15.26, "CCSD(T)": 15.16}, {"member": "e⁻ + WO2(NH2)2 → WO(NH2)2⁺ + O + 2 e⁻ (X = NH2, amido)", "ωB97M-V": 14.2, "PBE0-D3(BJ)": 14.13, "r²SCAN-D4": 14.36, "B2GP-PLYP-D3(BJ)": 14.37, "CCSD(T)": 14.27}, {"member": "e⁻ + WO2(NMe2)2 → WO(NMe2)2⁺ + O + 2 e⁻ (X = NMe2, dimethylamido)", "ωB97M-V": 13.47, "PBE0-D3(BJ)": 13.35, "r²SCAN-D4": 13.56, "B2GP-PLYP-D3(BJ)": 13.57}, {"member": "e⁻ + WO2(NEtMe)2 → WO(NEtMe)2⁺ + O + 2 e⁻ (X = NEtMe, ethylmethylamido)", "ωB97M-V": 13.37, "PBE0-D3(BJ)": 13.25, "r²SCAN-D4": 13.45, "B2GP-PLYP-D3(BJ)": 13.47}, {"member": "e⁻ + WO2(NEt2)2 → WO(NEt2)2⁺ + O + 2 e⁻ (X = NEt2, diethylamido)", "ωB97M-V": 13.27, "PBE0-D3(BJ)": 13.15, "r²SCAN-D4": 13.35, "B2GP-PLYP-D3(BJ)": 13.37}, {"member": "e⁻ + WO2(OH)2 → WO(OH)2⁺ + O + 2 e⁻ (X = OH, hydroxo)", "ωB97M-V": 14.77, "PBE0-D3(BJ)": 14.76, "r²SCAN-D4": 15.03, "B2GP-PLYP-D3(BJ)": 14.97, "CCSD(T)": 14.9}, {"member": "e⁻ + WO2(OMe)2 → WO(OMe)2⁺ + O + 2 e⁻ (X = OMe, methoxo)", "ωB97M-V": 14.09, "PBE0-D3(BJ)": 14.05, "r²SCAN-D4": 14.29, "B2GP-PLYP-D3(BJ)": 14.21, "CCSD(T)": 14.17}, {"member": "e⁻ + WO2(OEt)2 → WO(OEt)2⁺ + O + 2 e⁻ (X = OEt, ethoxo)", "ωB97M-V": 13.93, "PBE0-D3(BJ)": 13.87, "r²SCAN-D4": 14.1, "B2GP-PLYP-D3(BJ)": 14.05}, {"member": "e⁻ + WO2(OiPr)2 → WO(OiPr)2⁺ + O + 2 e⁻ (X = OiPr, isopropoxo)", "ωB97M-V": 13.83, "PBE0-D3(BJ)": 13.76, "r²SCAN-D4": 13.99, "B2GP-PLYP-D3(BJ)": 13.95}, {"member": "e⁻ + WO2(OtBu)2 → WO(OtBu)2⁺ + O + 2 e⁻ (X = OtBu, tert-butoxo)", "ωB97M-V": 13.72, "PBE0-D3(BJ)": 13.63, "r²SCAN-D4": 13.86, "B2GP-PLYP-D3(BJ)": 13.82}], "agreement": {"margin": 0.05, "all methods": {"on_each_member's_sign": {"agree": 16, "disagree": 0}, "on_each_pair's_order": {"agree": 117, "disagree": 0, "too_close_to_tell": 3}}, "PBE0-D3(BJ) against ωB97M-V": {"on_each_member's_sign": {"agree": 16, "disagree": 0}, "on_each_pair's_order": {"agree": 119, "disagree": 0, "too_close_to_tell": 1}, "mean_difference": -0.0744, "mean_absolute_difference_as_percent_of_the_mean_size": 0.5, "mean_absolute_difference_in_changes_between_members_as_percent_of_their_mean_size": 4.5}, "r²SCAN-D4 against ωB97M-V": {"on_each_member's_sign": {"agree": 16, "disagree": 0}, "on_each_pair's_order": {"agree": 120, "disagree": 0}, "mean_difference": 0.171, "mean_absolute_difference_as_percent_of_the_mean_size": 1.2, "mean_absolute_difference_in_changes_between_members_as_percent_of_their_mean_size": 6.7}, "B2GP-PLYP-D3(BJ) against ωB97M-V": {"on_each_member's_sign": {"agree": 16, "disagree": 0}, "on_each_pair's_order": {"agree": 118, "disagree": 0, "too_close_to_tell": 2}, "mean_difference": 0.156, "mean_absolute_difference_as_percent_of_the_mean_size": 1.1, "mean_absolute_difference_in_changes_between_members_as_percent_of_their_mean_size": 5.5}, "CCSD(T) against ωB97M-V": {"on_each_member's_sign": {"agree": 10, "disagree": 0}, "on_each_pair's_order": {"agree": 43, "disagree": 0, "too_close_to_tell": 2}, "mean_difference": 0.11, "mean_absolute_difference_as_percent_of_the_mean_size": 0.7, "mean_absolute_difference_in_changes_between_members_as_percent_of_their_mean_size": 6.4}}}, {"quantity": "the threshold at 0 K of dissociative attachment, with the electron on what remains, in eV", "methods_and_checks": ["A threshold is the least energy that an electron has to bring for the parts at rest, with no barrier or resonance calculated, and a negative one means that the step gives out energy. Single points in PySCF, in a triple-zeta basis with diffuse functions (quadruple zeta for CCSD(T)), on ωB97X-D3(BJ) structures, with a shared spin–orbit shift and, unless the value is vertical, zero-point energy. A member may never have been made. Each ion has the lowest form that any start reached. Other isomers weren't searched for, and may lie lower. Thresholds of attachment aren't checked against measurements."], "members": [{"member": "e⁻ + WO2H2 → W(O)H2⁻ + O (X = H)", "note": "The quartet of W(O)H2⁻ lies too close to its doublet to be sure of its spin.", "ωB97M-V": 5.98, "PBE0-D3(BJ)": 6.08, "r²SCAN-D4": 6.42, "B2GP-PLYP-D3(BJ)": 6.41, "CCSD(T)": 6.13}, {"member": "e⁻ + WO2Me2 → W(O)Me2⁻ + O (X = Me)", "ωB97M-V": 6.44, "PBE0-D3(BJ)": 6.56, "r²SCAN-D4": 6.94, "B2GP-PLYP-D3(BJ)": 6.78, "CCSD(T)": 6.51}, {"member": "e⁻ + WO2Et2 → W(O)Et2⁻ (rearranged) + O (X = Et)", "note": "W(O)Et2⁻ has 1 stretched or broken C–H bond (2.81 Å). So this value isn't comparable with an intact ion's.", "ωB97M-V": 5.21, "PBE0-D3(BJ)": 5.35, "r²SCAN-D4": 5.68, "B2GP-PLYP-D3(BJ)": 5.65, "CCSD(T)": 5.4}, {"member": "e⁻ + WO2F2 → WOF2⁻ + O (X = F)", "ωB97M-V": 5.34, "PBE0-D3(BJ)": 5.52, "r²SCAN-D4": 5.95, "B2GP-PLYP-D3(BJ)": 5.75, "CCSD(T)": 5.51}, {"member": "e⁻ + WO2Cl2 → WOCl2⁻ + O (X = Cl)", "ωB97M-V": 4.83, "PBE0-D3(BJ)": 5.05, "r²SCAN-D4": 5.51, "B2GP-PLYP-D3(BJ)": 5.34, "CCSD(T)": 5.05}, {"member": "e⁻ + WO2Br2 → WOBr2⁻ + O (X = Br)", "ωB97M-V": 4.74, "PBE0-D3(BJ)": 4.99, "r²SCAN-D4": 5.45, "B2GP-PLYP-D3(BJ)": 5.3, "CCSD(T)": 4.97}, {"member": "e⁻ + WO2I2 → WOI2⁻ + O (X = I)", "note": "CCSD(T) is unsure, since its triples move it by 0.61 eV for this value.", "ωB97M-V": 4.57, "PBE0-D3(BJ)": 4.87, "r²SCAN-D4": 5.33, "B2GP-PLYP-D3(BJ)": 5.24, "CCSD(T)": 4.87}, {"member": "e⁻ + WO2(NH2)2 → WO(NH2)2⁻ + O (X = NH2, amido)", "ωB97M-V": 6.51, "PBE0-D3(BJ)": 6.64, "r²SCAN-D4": 7.03, "B2GP-PLYP-D3(BJ)": 6.82, "CCSD(T)": 6.55}, {"member": "e⁻ + WO2(NMe2)2 → WO(NMe2)2⁻ + O (X = NMe2, dimethylamido)", "ωB97M-V": 6.71, "PBE0-D3(BJ)": 6.84, "r²SCAN-D4": 7.19, "B2GP-PLYP-D3(BJ)": 7.12}, {"member": "e⁻ + WO2(NEtMe)2 → WO(NEtMe)2⁻ + O (X = NEtMe, ethylmethylamido)", "ωB97M-V": 6.71, "PBE0-D3(BJ)": 6.84, "r²SCAN-D4": 7.18, "B2GP-PLYP-D3(BJ)": 7.12}, {"member": "e⁻ + WO2(NEt2)2 → WO(NEt2)2⁻ + O (X = NEt2, diethylamido)", "ωB97M-V": 6.73, "PBE0-D3(BJ)": 6.87, "r²SCAN-D4": 7.2, "B2GP-PLYP-D3(BJ)": 7.16}, {"member": "e⁻ + WO2(OH)2 → WO(OH)2⁻ + O (X = OH, hydroxo)", "ωB97M-V": 5.99, "PBE0-D3(BJ)": 6.12, "r²SCAN-D4": 6.52, "B2GP-PLYP-D3(BJ)": 6.33, "CCSD(T)": 6.07}, {"member": "e⁻ + WO2(OMe)2 → WO(OMe)2⁻ + O (X = OMe, methoxo)", "ωB97M-V": 6.27, "PBE0-D3(BJ)": 6.42, "r²SCAN-D4": 6.81, "B2GP-PLYP-D3(BJ)": 6.68, "CCSD(T)": 6.39}, {"member": "e⁻ + WO2(OEt)2 → WO(OEt)2⁻ + O (X = OEt, ethoxo)", "ωB97M-V": 6.28, "PBE0-D3(BJ)": 6.44, "r²SCAN-D4": 6.82, "B2GP-PLYP-D3(BJ)": 6.7}, {"member": "e⁻ + WO2(OiPr)2 → WO(OiPr)2⁻ + O (X = OiPr, isopropoxo)", "ωB97M-V": 6.32, "PBE0-D3(BJ)": 6.49, "r²SCAN-D4": 6.87, "B2GP-PLYP-D3(BJ)": 6.76}, {"member": "e⁻ + WO2(OtBu)2 → WO(OtBu)2⁻ + O (X = OtBu, tert-butoxo)", "ωB97M-V": 6.33, "PBE0-D3(BJ)": 6.49, "r²SCAN-D4": 6.88, "B2GP-PLYP-D3(BJ)": 6.77}], "agreement": {"margin": 0.05, "all methods": {"on_each_member's_sign": {"agree": 16, "disagree": 0}, "on_each_pair's_order": {"agree": 106, "disagree": 1, "too_close_to_tell": 13}}, "PBE0-D3(BJ) against ωB97M-V": {"on_each_member's_sign": {"agree": 16, "disagree": 0}, "on_each_pair's_order": {"agree": 111, "disagree": 0, "too_close_to_tell": 9}, "mean_difference": 0.163, "mean_absolute_difference_as_percent_of_the_mean_size": 2.7, "mean_absolute_difference_in_changes_between_members_as_percent_of_their_mean_size": 6.6}, "r²SCAN-D4 against ωB97M-V": {"on_each_member's_sign": {"agree": 16, "disagree": 0}, "on_each_pair's_order": {"agree": 111, "disagree": 0, "too_close_to_tell": 9}, "mean_difference": 0.551, "mean_absolute_difference_as_percent_of_the_mean_size": 9.3, "mean_absolute_difference_in_changes_between_members_as_percent_of_their_mean_size": 12.2}, "B2GP-PLYP-D3(BJ) against ωB97M-V": {"on_each_member's_sign": {"agree": 16, "disagree": 0}, "on_each_pair's_order": {"agree": 106, "disagree": 0, "too_close_to_tell": 14}, "mean_difference": 0.436, "mean_absolute_difference_as_percent_of_the_mean_size": 7.3, "mean_absolute_difference_in_changes_between_members_as_percent_of_their_mean_size": 10.7}, "CCSD(T) against ωB97M-V": {"on_each_member's_sign": {"agree": 10, "disagree": 0}, "on_each_pair's_order": {"agree": 43, "disagree": 0, "too_close_to_tell": 2}, "mean_difference": 0.157, "mean_absolute_difference_as_percent_of_the_mean_size": 2.8, "mean_absolute_difference_in_changes_between_members_as_percent_of_their_mean_size": 11.1}}}]}